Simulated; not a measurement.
{"formula": "Mg3MnPd4", "space_group": "P4/mmm", "property": "magnetocrystalline anisotropy and orbital moments", "method": {"name": "r²SCAN with spin–orbit coupling, in the projected form, by second variation, summed by tetrahedra", "program": "dft", "known_error": "On 20 ferromagnetic metals in our tests, given their measured structures and orders, it had the measured easy direction for 16 and the anisotropy constant within a factor of two for 10, but another order can reverse its sign. r²SCAN has no unique form for spins that can tilt. On 60 random magnets with small cells, in the DFT code but with smearing, older PAW data and coarser k-meshes, the spin–orbit part in its multicollinear form, which we trust less, differed from the projected form's by a median of 21%, and had the other sign for 6. In the projected form, second variation came within 10% of self-consistent runs for 56 of the 58 of those that had both."}, "notes": ["In the calculated order, spins are opposed in half of the Mn–Mn pairs at 4.28 Å and in all at 6.05 Å. The real crystal's pattern can be another.", "The anisotropy is for 0 K, and includes the dipolar energy. We haven't tested the orbital moments against measurements.", "The remaining notes are on the crystal's structure and ground state.", "r²SCAN can give a metal moments that are too large, or that the real one lacks, and can choose the wrong order."], "structure": {"cell": {"a": 4.279, "c": 6.772}, "sites": [["Mg", "1a", 0, 0, 0], ["Mg", "1b", 0, 0, 0.5], ["Mg", "1c", 0.5, 0.5, 0], ["Mn", "1d", 0.5, 0.5, 0.5], ["Pd", "4i", 0, 0.5, 0.2535]], "relaxed_in": "r²SCAN", "starting_structure": "a calculated one from the Alexandria database"}, "values": {"anisotropy_constant_MJ_per_m3": 0.13, "anisotropy_energy_meV_per_magnetic_atom": 0.1, "easy_axis": "a", "hard_axis": "c", "direction_is_clear_of_the_k_point_error": true, "orbital_moments_μB": {"spins along a": {"Mn": 0.011, "Pd": 0.007}, "spins along b": {"Mn": 0.011, "Pd": 0.008}}}, "ground_state": {"method": "r²SCAN", "program": "dft", "energy_above_hull_meV_per_atom": 17, "magnetic_order": "antiferromagnetic"}, "notes_on_the_results": {"notes": ["Spin–orbit coupling is added to the collinear state by second variation. In r²SCAN the spin moments within atomic spheres are Mn ±4.21; Pd ±0.09 and 0.00 μB.", "The easiest direction is a. Spins along b cost 0.103 meV per magnetic atom more, and along c, the hardest, 0.169. The barrier between the first two is K = 0.133 MJ/m³, to within about 0.008 from the k-points and how they are summed. The order has less symmetry than the crystal, and this is for the domain whose spins are reversed by the shortest step along b and kept by that along a.", "In meV per magnetic atom, the energy along b less that along a is made of +0.031 from spin–orbit coupling in second variation with smearing, −0.001 from removing the smearing and +0.072 from the dipolar fields between the atoms (without a sample's shape). Half the change in each element's spin–orbit energy is Mg −0.001, Mn +0.003, Pd +0.028. That splits what two elements cause together equally between them, and would add up to the first part if second order were exact.", "Orbital moments are means over a site's atoms, projected on orthogonalised (Löwdin) atomic orbitals, in second variation, and positive where parallel to the atom's spin.", "The dipolar part is summed over the spin density of the run without spin–orbit coupling. It leaves out each atom's field on itself, taking an atom to be all the points that lie nearest to it.", "In its projected form, r²SCAN sees the spin density only along the direction that is being tested, so a tilt of the spins away from that direction has no exchange field.", "The finest k-mesh has 1,200 points. The directions' energies are summed on it by tetrahedra, which have no smearing but converge more slowly with the k-mesh. The density, the spin and orbital moments and the elements' shares have a Gaussian smearing of 0.1 eV. The PAW data and the cutoff, of 528 eV, are the defaults of the DFT code."]}, "run_times": {"this_property": ["r²SCAN single point (16 atoms, 150 k-points, spin-polarised): 44 s on 8 vCPUs (Intel Xeon).", "NumPy and SciPy, dipolar sum over the spin density: 11 s on 8 vCPUs (Intel Xeon).", "r²SCAN single point with force-theorem magnetic anisotropy, continued from the converged state (16 atoms, 150 k-points, 1,200-point k-mesh for the non-self-consistent bands, spin-polarised): 8.2 min on 8 vCPUs (Intel Xeon).", "Together these used 73 vCPU-minutes."]}}